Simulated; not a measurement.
{"formula": "NaAu(IO3)4", "space_group": "P1", "property": "Seebeck coefficient against doping and temperature", "of": {"carriers": "holes"}, "method": {"name": "Boltzmann equation at a constant relaxation time, on HSE06's bands with spin–orbit coupling, as our own script fitted them to its levels and r²SCAN's", "program": "The DFT code and BoltzTraP2 26.3.1", "known_error": "In our only tests with gaps over 1 eV in r²SCAN, on three oxides and TiCoSb, whose gaps reach 2.2 eV, it fell short of all 14 measured coefficients, typically by a third."}, "notes": ["BoltzTraP2 interpolated the bands from 337 k-points that symmetry leaves distinct, and misses further points near the edges by about 2 meV.", "Each mass is that of one parabolic band with as many holes and the same conductivity or Seebeck coefficient.", "The values without an axis are for grains of all orientations side by side. In so low a symmetry the axes are the conductivity's principal ones, which are found anew at each doping and temperature.", "While one sign of carrier conducts, the coefficient depends on how the relaxation time changes with energy, and not on its length. The second set of values has scattering in proportion to the density of states, which in doped crystals missed measurements by more, nearly always falling short, and sometimes had the wrong sign.", "Doping only moves the Fermi level in the static crystal's bands, which is crude at 10²¹ per cm³. Phonon drag and polarons are left out, and whether the crystal can be so doped or so heated isn't calculated.", "The remaining notes are on the crystal's structure and ground state.", "A real form can lie above another if it is made at high pressure or temperature. DFT can also misrank two forms, as r²SCAN puts rutile above anatase, and hcp Co above bcc.", "In our tests on compounds of Rh, Ir, Pd, Pt or Au with oxygen or a halogen, the gap in r²SCAN was typically 30 to 50% narrower than HSE06's, which may itself be too wide."], "caution": "Some of these results are doubtful; see the notes after them.", "structure": {"cell": {"a": 5.56, "b": 7.022, "c": 8.223, "alpha": 106.17, "beta": 95.71, "gamma": 110.17}, "sites": [["Na", "1a", -0.0083, -0.007, 0.0094], ["Au", "1a", 0.2297, 0.0044, 0.464], ["I", "1a", 0.3263, 0.6311, 0.1607], ["I", "1a", 0.331, 0.7065, 0.6967], ["I", "1a", 0.6397, 0.3518, 0.8476], ["I", "1a", 0.708, 0.3058, 0.3309], ["O", "1a", 0.0369, 0.382, 0.0881], ["O", "1a", 0.089, 0.7833, 0.5749], ["O", "1a", 0.1112, 0.7863, 0.2296], ["O", "1a", 0.1803, 0.7228, 0.8811], ["O", "1a", 0.3134, 0.233, 0.691], ["O", "1a", 0.3508, 0.2209, 0.3452], ["O", "1a", 0.4657, 0.6452, 0.3725], ["O", "1a", 0.4893, 0.3127, 0.0283], ["O", "1a", 0.6051, 0.9645, 0.7715], ["O", "1a", 0.6492, 0.6214, 0.8821], ["O", "1a", 0.7081, 0.046, 0.221], ["O", "1a", 0.8456, 0.3395, 0.5509]], "relaxed_in": "r²SCAN", "starting_structure": "a measured one from the Crystallography Open Database"}, "values": {"net_doping_per_cm3": [1e+18, 1e+19, 1e+20, 1e+21], "seebeck_coefficient_microvolt_per_K": {"300 K": [740, 542, 344, 145], "600 K": [781, 583, 384, 183], "900 K": [811, 613, 414, 215]}, "seebeck_coefficient_with_scattering_by_density_of_states_microvolt_per_K": {"300 K": [679, 481, 287, 119], "600 K": [770, 572, 374, 182], "900 K": [809, 611, 413, 216]}, "seebeck_coefficient_by_axis_microvolt_per_K": {"best conducting": {"300 K": [731, 532, 334, 136], "600 K": [775, 577, 378, 177], "900 K": [807, 609, 411, 212]}, "second": {"300 K": [747, 549, 351, 152], "600 K": [782, 583, 385, 182], "900 K": [808, 610, 411, 212]}, "third": {"300 K": [757, 559, 361, 162], "600 K": [797, 598, 400, 198], "900 K": [825, 627, 428, 228]}}, "conductivity_over_relaxation_time_1e18_per_ohm_m_s": {"300 K": [0.0039, 0.039, 0.38, 3.2], "600 K": [0.0023, 0.023, 0.23, 2.1], "900 K": [0.0017, 0.017, 0.17, 1.6]}, "conductivity_over_relaxation_time_by_axis_1e18_per_ohm_m_s": {"best conducting": {"300 K": [0.0064, 0.064, 0.62, 5.1], "600 K": [0.0036, 0.036, 0.36, 3.1], "900 K": [0.0026, 0.026, 0.26, 2.4]}, "second": {"300 K": [0.0033, 0.033, 0.32, 2.8], "600 K": [0.002, 0.02, 0.2, 1.8], "900 K": [0.0015, 0.015, 0.15, 1.4]}, "third": {"300 K": [0.002, 0.02, 0.19, 1.8], "600 K": [0.0014, 0.014, 0.13, 1.2], "900 K": [0.0011, 0.011, 0.11, 1.0]}}, "fermi_level_below_the_valence_band_top_eV": {"300 K": [-0.17, -0.11, -0.05, 0.02], "600 K": [-0.39, -0.27, -0.15, -0.02], "900 K": [-0.62, -0.44, -0.26, -0.07]}, "conductivity_mass_in_electron_masses": {"300 K": [7.3, 7.3, 7.4, 8.7], "600 K": [12, 12, 12, 14], "900 K": [16, 16, 16, 18]}, "seebeck_mass_in_electron_masses": {"300 K": [6.7, 6.7, 6.7, 5.8], "600 K": [4.7, 4.6, 4.6, 4.1], "900 K": [3.9, 3.9, 3.9, 3.7]}, "highest_power_factor_over_relaxation_time_1e10_W_per_m_K2_s": {"300 K": 7.5, "600 K": 7.0, "900 K": 7.3}, "doping_at_that_power_factor_per_cm3": {"300 K": 6e+20, "600 K": 9e+20, "900 K": 1e+21}, "seebeck_coefficient_at_that_power_factor_microvolt_per_K": {"300 K": 192, "600 K": 197, "900 K": 215}, "gap_of_these_bands_eV": 3.62}, "ground_state": {"method": "r²SCAN", "program": "dft", "energy_above_hull_meV_per_atom": 7, "magnetic_order": "none"}, "notes_on_the_results": {"notes": ["The holes are so heavy that they may hop rather than move in bands, which the calculation assumes.", "The bands are r²SCAN's, corrected by a fit to HSE06's own levels at 52 k-points. Near the edges the fit misses a point that is left out of it by about 15 meV, on average.", "The bands have a gap of 3.62 eV, against a gap of 2.56 eV in r²SCAN with spin–orbit coupling.", "Within 0.3 eV of their top, the valence bands have maxima at a point near k = (−0.42, 0.55, 0.29) (2 valleys, in one spin–orbit branch), at Γ (one valley, in one spin–orbit branch, 0.02 eV lower), at the zone-boundary point k = (0.5, −0.5, 0) (one valley, in one spin–orbit branch, 0.02 eV lower), at a point near k = (0.43, 0.25, −0.42) (2 valleys, in one spin–orbit branch, 0.15 eV lower) and further off at other points. Here k is in the reciprocal axes of the conventional cell. Near the valence band's top the fit misses one of HSE06's own levels by 47 meV, so a valley there may be only the fit's, and the holes' masses and coefficients may be well off. Valleys with a barrier of under 15 meV between them count as one. Where the coupling parts the spins, a valley that is named for a point may lie beside it.", "The highest power factor is sought among the dopings of 10¹⁷ to 10²¹ per cm³ that give the coefficient the carriers' own sign, and leave the Fermi level within 0.5 eV of the gap. At 900 K it is still rising at one of those limits.", "The remaining notes are on the crystal's structure and ground state.", "The crystal lies 7 meV per atom above another structure of this formula, a measured one (COD 4336341) in space group P2_1/c."]}, "run_times": {"this_property": ["r²SCAN+SOC single point with band energies, 7 runs (18 atoms, 48 k-points): from 57 s to 2.3 min (both of those: bands at 76 k-points) on 16 vCPUs, summing to 10 min.", "Gaussian-process model of a hybrid's correction to the bands, 4 runs: 2 to 4 s each on 4 vCPUs (AMD EPYC), summing to 13 s.", "HSE06+SOC single point with band energies, 4 runs (18 atoms, 18 k-points, light settings): from 2.1 min to 3.4 min (both of those: bands at 9 k-points) on 32 vCPUs (Intel Xeon), summing to 10 min.", "BoltzTraP2, band interpolation and Boltzmann transport (18 atoms, 26 bands, 337 irreducible k-points): 6 s on 4 vCPUs (AMD EPYC).", "BoltzTraP2, band interpolation and search for valleys (18 atoms, 26 bands, 337 irreducible k-points): 2 s on 4 vCPUs (AMD EPYC).", "Together these used 8.3 vCPU-hours."]}}